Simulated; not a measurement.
{"material": "amorphous C₅₇H₄₃ at 1.825 g/cm³", "nominal_atomic_percent": {"C": 57.0, "H": 43.0}, "how_its_cells_were_made": "Learned potentials (NEPs) cooled 6 melts of about 144 atoms (starting temperature 4000 K) at 8.8 to 140 K/ps, at the stated density. Of several coolings of each, the amorphous one of lowest energy was annealed by the learned potential PET-MAD. The amorphous ones were 5 from NEP89. VASP, in r²SCAN+rVV10 without spin, then relaxed each glass's atoms at 0 K. Springs hindered gas molecules from forming while it was hot. The density is an input. So fast a quench leaves far more dangling bonds than a real film has, and the composition may really crystallise or unmix.", "remarks": ["Some of these results are doubtful; see the notes after them."], "cell": "Number 2 of 5. One cell's values scatter about the glass's.", "atoms_in_the_cell": {"C": 82, "H": 62}, "structure": {"method": "A learned potential's quench, last relaxed in r²SCAN+rVV10 by our DFT code.", "cubic_cell_side_angstrom": 9.841, "positions_angstrom": {"C": [[2.39, 4.04, 5.24], [9.31, 3.83, 8.95], [1.28, 1.89, 3.46], [1.02, 5.67, 3.26], [2.06, 7.29, 5.92], [5.69, 7.46, 7.98], [7.31, 4.83, 8.02], [9.79, 1.74, 4.11], [2.84, 9.45, 9.07], [4.13, 3.89, 0.95], [9.84, 9.27, 0.27], [7.59, 6.01, 8.79], [9.83, 8.62, 6.45], [1.8, 3.13, 9.41], [3.67, 8.63, 8.13], [5.35, 1.85, 0.15], [3.05, 0.93, 8.86], [5.44, 8.19, 2.96], [6.32, 4.76, 6.9], [0.01, 5.15, 5.51], [2.05, 8.71, 3.36], [4.56, 1.0, 5.32], [5.41, 4.49, 1.08], [9.74, 6.19, 6.66], [2.28, 8.43, 0.22], [6.44, 3.27, 3.99], [6.56, 3.8, 1.04], [6.31, 7.46, 1.96], [4.59, 6.52, 8.46], [0.14, 0.75, 0.06], [2.83, 8.53, 5.71], [0.65, 7.46, 6.4], [2.88, 9.2, 4.42], [8.89, 8.34, 9.66], [0.36, 7.3, 1.47], [4.05, 2.57, 0.4], [5.1, 3.39, 4.42], [4.34, 0.64, 2.84], [1.03, 8.63, 1.13], [8.39, 5.83, 3.56], [4.3, 2.48, 5.15], [9.56, 0.5, 4.83], [3.05, 2.83, 5.53], [8.04, 2.58, 7.23], [8.54, 9.42, 4.22], [1.09, 6.02, 1.8], [5.14, 8.78, 8.45], [8.64, 5.98, 9.74], [8.16, 3.76, 8.13], [8.74, 2.53, 3.76], [9.62, 1.54, 8.77], [3.82, 1.34, 7.69], [0.62, 1.48, 1.19], [3.13, 4.83, 4.31], [0.72, 4.91, 0.89], [0.38, 0.08, 5.92], [4.02, 0.56, 6.62], [8.6, 1.38, 7.9], [2.15, 7.16, 9.17], [6.57, 2.33, 0.9], [1.46, 9.41, 2.35], [1.09, 4.14, 5.66], [7.7, 8.41, 8.94], [9.18, 7.14, 0.41], [5.72, 7.76, 4.4], [3.51, 9.07, 6.73], [5.62, 9.68, 2.69], [4.44, 4.56, 4.01], [9.47, 4.87, 0.04], [1.22, 0.96, 2.29], [1.78, 4.08, 0.68], [9.76, 5.9, 4.18], [2.35, 5.51, 3.38], [3.45, 7.21, 8.49], [2.39, 4.01, 8.26], [3.82, 0.32, 4.19], [0.41, 2.82, 8.92], [7.43, 2.38, 4.26], [7.03, 7.27, 8.57], [2.96, 4.56, 1.22], [2.87, 2.11, 9.7], [2.67, 5.81, 1.96]], "H": [[6.73, 4.07, 3.33], [5.15, 6.87, 4.66], [5.26, 8.82, 9.53], [7.62, 9.38, 4.8], [5.57, 1.97, 8.93], [8.09, 0.45, 7.77], [8.78, 8.53, 6.7], [7.0, 2.39, 6.97], [5.61, 9.64, 8.0], [8.3, 9.74, 3.2], [5.85, 7.48, 0.97], [7.63, 5.56, 4.29], [8.54, 2.79, 6.28], [7.5, 4.32, 1.13], [3.33, 6.66, 1.76], [4.95, 5.21, 3.31], [5.41, 5.56, 1.19], [5.43, 8.53, 5.11], [1.97, 6.25, 9.7], [2.48, 3.39, 7.4], [9.62, 7.56, 2.37], [4.78, 5.51, 8.77], [0.29, 2.5, 1.27], [6.02, 9.79, 1.68], [2.08, 1.62, 4.13], [6.38, 0.25, 3.35], [6.77, 7.54, 4.57], [8.94, 4.56, 5.58], [5.74, 7.48, 6.88], [5.88, 5.7, 6.61], [2.02, 6.72, 5.0], [2.59, 6.63, 6.61], [0.04, 6.96, 4.44], [1.33, 7.35, 8.48], [7.28, 7.94, 1.87], [3.37, 4.38, 8.53], [5.2, 0.79, 0.28], [8.92, 8.41, 4.19], [3.12, 8.25, 0.92], [4.12, 2.37, 7.65], [8.11, 6.8, 3.17], [5.63, 0.77, 5.25], [0.77, 3.3, 6.26], [5.49, 4.07, 7.12], [8.93, 3.36, 3.09], [4.39, 7.95, 2.76], [4.54, 1.71, 2.73], [8.33, 5.13, 2.73], [7.27, 1.57, 4.96], [6.66, 1.89, 1.9], [3.64, 0.37, 2.05], [8.69, 6.46, 6.75], [2.44, 2.09, 6.02], [6.48, 6.43, 2.23], [1.72, 4.83, 8.04], [1.44, 2.91, 3.11], [0.19, 5.73, 7.6], [7.47, 2.0, 0.37], [1.16, 0.67, 6.38], [7.25, 9.37, 8.78], [6.81, 4.35, 6.02], [1.9, 7.64, 3.35]]}}, "density": {"method": "It's an input.", "g_per_cm3": 1.82}, "pressure": {"method": "The static pressure at that density, in r²SCAN+rVV10 by our DFT code.", "known_error": "It was within 1.5 GPa of VASP's in 19 films. It depends on the quench, and isn't a prediction of a deposited film's stress.", "caution": "Some of these results are doubtful; see the notes after them.", "gpa": 11.0, "notes_on_the_results": {"caution": ["At this density the quenched network is strongly compressed, so the values below aren't those of a film that is free of stress."]}}, "thermal_conductivity": {"method": "Calculated by the harmonic theory of Allen and Feldman, in r²SCAN+rVV10 without spin, by our plane-wave PAW DFT code. That relaxed the cell's atoms again at its volume, to 0.003 eV/Å, and found its force constants by perturbation theory, at 500 eV and the k-point (¼, ¼, ¼). They were interpolated to 4×4×4 wavevectors. The long-ranged forces of the Born charges are left out in this cell, where the filled and empty levels at that k-point, which may be a defect's, lie within 0.5 eV, and the levels there are smeared by 0.05 eV. A mode's diffusivity sums its couplings to the others by the heat flux, and we gave that sum's delta function a Gaussian's standard deviation of 2.5 meV, which is four spacings of the lower half of the modes. The modes have Bose–Einstein statistics, and the structure is frozen at every temperature. Anharmonicity, the long free paths of sound waves, any electrons' heat and a film's interfaces are left out.", "known_error": "It failed its check, and can read far too low. For 17 films of silicon nitride, silicon and carbon at room temperature, it gave a median 0.7 of the measured value, and 0.4 to 1.0 for eight in ten. It told them apart no better than one constant does. Hydrogenated silicon came out at a third of the measured value, and a bulk diamond-like carbon at under a tenth. Three carbon films read 0.8 to 1.5 at room temperature, and 0.4 to 0.9 at 100 K.", "at_300_k_w_per_m_k": 0.908, "along_x_y_and_z_at_300_k_w_per_m_k": [0.89, 1.1, 0.733], "by_temperature_w_per_m_k": {"100 K": 0.343, "150 K": 0.528, "200 K": 0.68, "250 K": 0.805, "300 K": 0.908, "400 K": 1.06, "500 K": 1.17, "600 K": 1.24}}, "notes_on_the_results": {"remarks": ["1 of the 6 melts ended with crystallites or stacked layers, and is left out.", "The cells together hold free molecules, which a real film might lose: 1 CH4."]}, "run_times": ["r²SCAN+rVV10 relaxation, perturbation theory and Allen–Feldman sums in our DFT code (144 atoms): 585 s on 16 vCPUs (AMD EPYC)."]}